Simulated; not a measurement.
{"formula": "CsAs2S4", "space_group": "P-1", "property": "refractive index and optical absorption", "method": {"name": "r²SCAN+rVV10 by independent particles, moved to HSE06's gap, without excitons, local fields, phonons or spin–orbit coupling", "program": "dft", "known_error": "In our tests on 54 crystals with direct gaps over 1.2 eV, it missed the refractive index measured below the gap by 3% on average, while Abbe numbers were about a quarter too high, and absorption near the edge was often only half the measured."}, "notes": ["The onsets share the error of HSE06's gap. In our tests on 150 semiconductors to which it gave 1 to 4 eV, HSE06 missed the measured gap by 0.3 eV on average, and was up to about 1 eV too narrow in ionic ones.", "Coordinates of k are in the reciprocal axes of the conventional cell.", "The remaining notes are on the crystal's structure and ground state.", "The gap in r²SCAN+rVV10 is typically 20 to 30% too narrow, by our tests."], "structure": {"cell": {"a": 6.285, "b": 6.499, "c": 9.458, "alpha": 91.14, "beta": 98.82, "gamma": 103.82}, "sites": [["Cs", "2i", 0.1533, 0.3156, 0.4219], ["As", "2i", 0.1737, 0.355, 0.9419], ["As", "2i", 0.4141, 0.8823, 0.1883], ["S", "2i", 0.0762, 0.8024, 0.2614], ["S", "2i", 0.1634, 0.6926, 0.9162], ["S", "2i", 0.4239, 0.9248, 0.5828], ["S", "2i", 0.4687, 0.415, 0.7773]], "relaxed_in": "r²SCAN+rVV10", "starting_structure": "a guess, made by putting other elements into another crystal's structure, and relaxing or resizing it with learned potentials"}, "values": {"refractive_index_at_long_wavelengths": 2.63, "electronic_permittivity": 6.93, "refractive_index_at_589_nm": 2.92, "refractive_index_at_589_nm_by_polarisation": {"at 26° from b": 2.37, "nearly perpendicular to the bc plane": 3.06, "at 26° from c": 3.25}, "birefringence_at_long_wavelengths": 0.614, "birefringence_at_589_nm": 0.881, "abbe_number": 5.9, "onset_of_direct_absorption_at_1_per_μm_eV": 2.81, "onset_above_band_gap_eV": 0.24, "onset_of_direct_absorption_at_10_per_μm_eV": 2.88, "direct_absorption_at_589_nm_per_μm": 0, "efficiency_of_an_ideal_solar_cell_0.5_μm_thick_by_direct_absorption_percent": 6.4}, "ground_state": {"method": "r²SCAN+rVV10", "program": "dft", "energy_above_hull_meV_per_atom": 22, "magnetic_order": "none"}, "notes_on_the_results": {"notes": ["Every transition is moved up by 0.61 eV, which makes the least direct gap 2.78 eV, as in HSE06. The band gap in HSE06 is 2.57 eV, and without phonons nothing is absorbed between the two.", "The transition across r²SCAN+rVV10's least direct gap, at a point near k = (−0.38, 0.54, 0.06), is weak: its Kane energy 2|p|²/m is 0.33 eV, as a mean over polarisations. The first transition at that point whose mean Kane energy is 1 eV or more lies 0.35 eV higher. But absorption is strong just above that gap, so the transition across the least direct gap doesn't describe the edge.", "Some polarisation reaches 1 per μm at 2.79 eV, and at 2.92 eV all of them do, a spread of 0.13 eV. The first polarisation lies at 36° from c and the last at 22° from b, 87° apart.", "Up to 10 eV, the mean ε₂, smoothed by 0.1 eV, has a peak of 9.9 at 3.9 eV.", "Sunlight (AM1.5G) offers 5.4 mA/cm² above the band gap of 2.57 eV, of which a film 500 nm thick on a mirror, with no reflection at its front, absorbs 3.1 by direct transitions. With only the radiative loss of a perfect absorber with that gap, a film's efficiency would be 6.4%."]}, "run_times": {"this_property": ["HSE06 single point with band energies (14 atoms, 24 k-points, bands at 9 k-points): 37 s on 16 vCPUs (Intel Xeon).", "r²SCAN+rVV10 single point with independent-particle optics (14 atoms, 60 k-points, 130 bands, k·p interpolation between the k-points): 46 s on 16 vCPUs (Intel Xeon).", "r²SCAN+rVV10 single point with independent-particle optics (14 atoms, 60 k-points, 1 k-point for the optics, 26 empty bands): 28 s on 16 vCPUs (Intel Xeon).", "Together these used 30 vCPU-minutes."]}}